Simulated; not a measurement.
{"formula": "Hf3Mn2Ag", "space_group": "P4/mmm", "property": "relaxed structure and formation energy", "method": {"name": "r²SCAN", "program": "dft", "known_error": "On alloys and other crystals with few anions or none in our tests, it missed measured formation enthalpies by 0.05 eV per atom and volumes by 1.5% on average. Its competing phases and elements may have used any of our builds. Put on one zero, their energies agreed within 0.13 meV per atom in nine of ten, but about one magnetic run in fifty ended in another state."}, "notes": ["A learned potential took the relaxation's first steps, and DFT finished it. No distortion of lower symmetry was looked for, except any that an order of spins or orbitals brings, so the crystal may be unstable against one.", "The values with spin–orbit coupling rest on a further run, with no atom moved. All the others leave it out.", "The hull is built from a list of measured and predicted phases of these elements, in the same method. Most of those were relaxed by a learned potential and then loosely by DFT, which in a few left the potential's cell as it was.", "In our tests the cohesive energies of 22 transition metals missed by 0.4 eV per atom on average, and a compound carries its elements' errors in proportion.", "The states at the Fermi level are averaged over about 0.1 eV.", "A label such as Hf1 counts that element's sites, in the structure's order.", "The formation energy is relative to hcp Hf, antiferromagnetic δ-Mn (lower in r²SCAN than its usual form) and fcc Ag.", "Our list of phases has no other structure of this formula, so none was compared."], "structure": {"cell": {"a": 3.162, "c": 10.193}, "sites": [["Hf", "1a", 0, 0, 0], ["Hf", "2g", 0, 0, 0.301], ["Mn", "2h", 0.5, 0.5, 0.1605], ["Ag", "1d", 0.5, 0.5, 0.5]], "relaxed_in": "r²SCAN", "before_relaxation": {"source": "a calculated one from the Alexandria database", "space_group": "P4/mmm", "cell": {"a": 3.155, "c": 10.409}, "sites": [["Hf", "1a", 0, 0, 0], ["Hf", "2g", 0, 0, 0.2981], ["Mn", "2h", 0.5, 0.5, 0.1583], ["Ag", "1d", 0.5, 0.5, 0.5]]}}, "values": {"formation_energy_eV_per_atom": -0.017, "energy_above_hull_meV_per_atom": 132, "cohesive_energy_eV_per_atom": 4.75, "band_gap_eV": 0.0, "states_at_fermi_level_per_eV_per_atom": 0.58, "unenhanced_sommerfeld_coefficient_mJ_per_K2_per_mol_of_atoms": 1.37, "density_g_per_cm3": 12.27, "volume_Å3_per_atom": 16.99, "magnetic_order": "none", "formation_energy_with_spin_orbit_eV_per_atom": -0.025, "band_gap_with_spin_orbit_eV": 0.0, "states_at_fermi_level_with_spin_orbit_per_eV_per_atom": 0.6, "dimensions_of_bonding": 3, "is_polar": false, "nearest_neighbours_Å": {"Hf–Mn": 2.66, "Hf–Ag": 3.02}, "neighbours": {"Hf1": "8 Mn at 2.77 Å and 6 Hf (2 at 3.07 and 4 at 3.16 Å)", "Hf2": "4 Mn at 2.66 Å, 4 Ag at 3.02 Å and 5 Hf (1 at 3.07 and 4 at 3.16 Å)", "Mn": "8 Hf (4 at 2.66 and 4 at 2.77 Å)", "Ag": "8 Hf at 3.02 Å and 4 Ag at 3.16 Å"}, "shortest_distances_of_other_pairs_Å": {"Mn–Mn": 3.16, "Mn–Ag": 3.46}, "lowest_mixture_of_other_formulas": [{"formula": "Hf2Ag", "space_group": "I4/mmm", "share_of_atoms": 0.5, "formation_energy_eV_per_atom": -0.105, "structure_is_from": "the Materials Project"}, {"formula": "HfMn2", "space_group": "P6_3/mmc", "share_of_atoms": 0.5, "formation_energy_eV_per_atom": -0.192, "structure_is_from": "the Materials Project"}], "energy_above_that_mixture_meV_per_atom": 132}, "notes_on_the_results": {"notes": ["This is the lowest state found from 14 collinear starts. With the two compared states relaxed and with the full k-points, this state lies 5.7 meV per Mn below the state whose large Mn spins are parallel."]}, "run_times": {"relaxation_and_ground_state": ["The learned potential PET-OMat, first guess at the structure, which DFT may not use (6 atoms): 13 s on 4 vCPUs (AMD EPYC).", "r²SCAN single point, 18 runs: from 7 s (6 atoms, 324 k-points, light settings) to 2.7 min (12 atoms, 200 k-points, spin-polarised, light settings) on 4 vCPUs, summing to 10 min.", "r²SCAN single point (12 atoms, 484 k-points, spin-polarised): 28 s on 16 vCPUs (AMD EPYC).", "r²SCAN relaxation (6 atoms, 392 k-points, 6 steps): 17 s on 4 vCPUs (AMD EPYC).", "r²SCAN relaxation, 4 runs: from 8 s (6 atoms, 324 k-points, spin-polarised, 2 steps) to 19 s (12 atoms, 162 k-points, spin-polarised, 6 steps) on 16 vCPUs (AMD EPYC), summing to 55 s.", "r²SCAN single point, 3 runs (spin-polarised, light settings): from 39 s (6 atoms, 288 k-points) to 15 min (12 atoms, 144 k-points) on 4 vCPUs, summing to 19 min.", "r²SCAN single point with band energies (6 atoms, 486 k-points, bands at 207 k-points): 21 s on 4 vCPUs (Intel Xeon).", "r²SCAN single point with density of states (6 atoms, 243 k-points, 1,944-point k-mesh for the density of states): 12 s on 4 vCPUs (Intel Xeon).", "r²SCAN+SOC single point with density of states (6 atoms, 243 k-points, 1,944-point k-mesh for the density of states): 17 s on 16 vCPUs (AMD EPYC).", "Together these used 2.4 vCPU-hours."]}}